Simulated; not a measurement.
{"formula": "V2O3", "space_group": "P-1", "property": "refractive index and optical absorption", "method": {"name": "r²SCAN+U by independent particles, moved to HSE06's gap, without excitons, local fields, phonons or spin–orbit coupling", "program": "dft", "known_error": "We have no test on magnets, and in our tests on 54 other crystals with direct gaps over 1.2 eV, it missed the refractive index measured below the gap by 3% on average."}, "notes": ["The onsets share the error of HSE06's gap. In our tests on seven magnetic oxides of Ti or V, HSE06's gap was 0.9 to 2.2 eV wider than the measured one.", "The remaining notes are on the crystal's structure and ground state.", "In our tests on oxides, the gap in r²SCAN with a U missed measured ones by 0.5 eV on average, and was about as often too wide as too narrow.", "r²SCAN+U can choose the wrong magnetic order, or give one to a crystal that really has none.", "With a U, an order of the d orbitals can distort a crystal far more than it really does."], "caution": "Some of these results are doubtful; see the notes after them.", "values": {"refractive_index_at_long_wavelengths": 2.34, "electronic_permittivity": 5.46, "refractive_index_at_589_nm": 2.46, "refractive_index_at_589_nm_by_polarisation": {"at 29° from a": 2.39, "at 39° from b": 2.47, "at 53° from b": 2.51}, "birefringence_at_long_wavelengths": 0.074, "birefringence_at_589_nm": 0.119, "abbe_number": null, "onset_of_direct_absorption_at_1_per_μm_eV": 2.63, "onset_above_band_gap_eV": 0.1, "onset_of_direct_absorption_at_10_per_μm_eV": 3.11, "direct_absorption_at_589_nm_per_μm": 0, "efficiency_of_an_ideal_solar_cell_0.5_μm_thick_by_direct_absorption_percent": 9.9}, "structure": {"cell": {"a": 3.026, "b": 7.525, "c": 13.039, "alpha": 98.7, "beta": 90.99, "gamma": 90.95}, "sites": [["V", "2i", 0.2341, 0.3205, 0.2797], ["V", "2i", 0.2435, 0.9545, 0.8855], ["V", "2i", 0.2436, 0.672, 0.2168], ["V", "2i", 0.2484, 0.3115, 0.9843], ["V", "2i", 0.2497, 0.3709, 0.5694], ["V", "2i", 0.2582, 0.0046, 0.601], ["O", "2i", 0.2342, 0.1864, 0.8269], ["O", "2i", 0.2365, 0.1318, 0.4739], ["O", "2i", 0.2404, 0.4537, 0.4248], ["O", "2i", 0.2524, 0.8538, 0.7112], ["O", "2i", 0.2525, 0.8817, 0.027], ["O", "2i", 0.2569, 0.5521, 0.0749], ["O", "2i", 0.2614, 0.7972, 0.3623], ["O", "2i", 0.2642, 0.2247, 0.1321], ["O", "2i", 0.2754, 0.4861, 0.7304]], "relaxed_in": "r²SCAN+U (U = 1 eV on V)", "starting_structure": "a calculated one from the Materials Project"}, "ground_state": {"method": "r²SCAN+U", "program": "dft", "energy_above_hull_meV_per_atom": 33, "magnetic_order": "antiferromagnetic"}, "notes_on_the_results": {"notes": ["Every transition is moved up by 1.37 eV, which makes the least direct gap 2.58 eV, as in HSE06. The band gap in HSE06 is 2.53 eV, and without phonons nothing is absorbed between the two.", "The transition across r²SCAN+U's least direct gap is forbidden or nearly so: its Kane energy 2|p|²/m is under 0.01 eV. No transition at that point up to 3.0 eV higher has a mean Kane energy of 1 eV.", "Some polarisation reaches 1 per μm at 2.58 eV, and at 2.82 eV all of them do, a spread of 0.24 eV. The first polarisation lies nearly perpendicular to the ab plane and the last at 36° from a, 74° apart.", "Up to 10 eV, the mean ε₂, smoothed by 0.1 eV, has a peak of 8.6 at 8.5 eV.", "The mean index rises by 0.1706 from 656 to 486 nm, for an Abbe number of 8.6, which doesn't count, since the crystal absorbs at or near those wavelengths.", "Sunlight (AM1.5G) offers 5.8 mA/cm² above the band gap of 2.53 eV, of which a film 500 nm thick on a mirror, with no reflection at its front, absorbs 4.8. With only the radiative loss of a perfect absorber with that gap, a film's efficiency would be 9.9%. That is as uncertain as the absorption near the edge.", "The shift exceeds the gap that it corrects, so the strength of the absorption near the edge is uncertain. Where that absorption is strong, the index is uncertain too, even at long wavelengths. In a magnet one shift for all transitions is crude, and those within an ion's own shell, which colour many such crystals, are missing.", "The remaining notes are on the crystal's structure and ground state.", "The crystal's relaxation began in space group P2_1/m with 30 atoms in the primitive cell, and didn't keep that symmetry.", "The crystal lies 33 meV per atom above another structure of this formula, a measured one (COD 1532125) in space group C2/c."]}, "run_times": {"this_property": ["HSE06 single point with band energies (60 atoms, 16 k-points, bands at 6 k-points, spin-polarised): 2.8 min on 32 vCPUs (AMD EPYC).", "r²SCAN+U single point with independent-particle optics (60 atoms, 72 k-points, 36-point k-mesh for the optics, 527 bands, k·p interpolation between the k-points, spin-polarised): 3.8 min on 16 vCPUs (AMD EPYC).", "r²SCAN+U single point with independent-particle optics (60 atoms, 72 k-points, 1 k-point for the optics, 192 empty bands, spin-polarised): 16 min on 16 vCPUs (AMD EPYC).", "Together these used 6.8 vCPU-hours."]}}